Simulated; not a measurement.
{"formula": "SrRuRhSb2", "space_group": "I-4m2", "property": "Mössbauer parameters", "of": {"nucleus": "99Ru"}, "method": {"name": "r²SCAN", "program": "dft", "known_error": "In our tests its isomer shifts missed 11 measured ones by 0.06 mm/s on average, of a range of 1.9."}, "notes": ["The parameters are for atoms at rest. Velocities are for the γ ray of 89.4 keV. The coupling is eQVzz, for the excited level's tabulated quadrupole moment Q of +231 mb (Stone, IAEA, INDC(NDS)-0833, 2021).", "The isomer shift is against Ru metal, from the density at the nucleus by a straight line that is fitted to the measured shifts of 11 sites. Four of those are complex ions, which we calculated in salts of our own choice. We haven't compared this nucleus's calculated couplings with measured ones.", "Spin–orbit coupling is left out, which can move the gradients at and beside Sb. In our tests it moved some heavy elements' by next to nothing, and Bi's in Bi₂Se₃ by over half."], "structure": {"cell": {"a": 4.372, "c": 11.914}, "sites": [["Sr", "2a", 0, 0, 0], ["Ru", "2c", 0, 0.5, 0.25], ["Rh", "2d", 0, 0.5, 0.75], ["Sb", "4e", 0, 0, 0.3664]], "relaxed_in": "r²SCAN", "starting_structure": "a calculated one from the Alexandria database"}, "values": {"sites": {"Ru": {"isomer_shift_mm_per_s": -0.67, "quadrupole_coupling_mm_per_s": -0.23, "Vzz_1e21_V_per_m2": -2.97, "asymmetry": 0, "Vzz_axis": "along c"}}}, "ground_state": {"method": "r²SCAN", "program": "dft", "energy_above_hull_meV_per_atom": 57, "magnetic_order": "none"}, "notes_on_the_results": {"notes": ["By Löwdin's projections, Ru's d orbitals hold 7.61 electrons, and dxy + dx²−y² − (dxz + dyz)/2 − dz² is −0.19, with z along the axis of Vzz. These counts move charge from anions to cations, so they compare only between sites with like neighbours, and to about 0.03 electron. A positive imbalance makes Vzz more positive, but uneven p orbitals, which aren't counted, often outweigh it."]}, "run_times": {"this_property": ["r²SCAN single point with electric field gradients (5 atoms, 4,000 k-points): 17 s on 16 vCPUs (AMD EPYC).", "r²SCAN single point with electric field gradients (5 atoms, 1,728 k-points): 30 s on 4 vCPUs (AMD EPYC).", "r²SCAN single point (5 atoms, 864 k-points): 23 s on 4 vCPUs (AMD EPYC).", "Together these used 8.1 vCPU-minutes."]}}